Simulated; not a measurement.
{"formula": "Ta2O5", "space_group": "Cm", "property": "point defect", "of": {"defect": "interstitial Ta"}, "method": {"name": "r²SCAN supercell at one k-point, searched from several starting structures in PBEsol, relaxed in VASP, given its energies by single points in our DFT code, corrected for its size, and set against HSE06's band edges", "program": "VASP 6.6.1 for the supercells' structures, with our DFT code for their energies, our DFT code for the band edges and the permittivity, and pydefect 0.10.1 for the correction", "known_error": "This sort of defect wasn't checked systematically, but donors' levels deeper than 0.1 eV were 0.4 eV from measured ones on average, and anion vacancies' 0.6 eV; formation energies were 0.5 eV off for Schottky and Frenkel pairs, nearly all in halides, and a like calculation of neutral oxygen vacancies was 0.8 eV off. All those tests but the oxygen vacancies' had VASP's energies for the supercells, and not our DFT code's. The cells weren't relaxed again in our DFT code, which would usually change the energies only slightly. A capture's relaxation and emission peak are more sensitive to that."}, "notes": ["Charges from +5 to +1 were calculated, in a supercell of 84 atoms whose images lie 10.0 Å apart. There, at one mean-value k-point, away from Γ, VASP relaxed 16 defect structures with PBEsol, and then, with r²SCAN, the best at each charge that the defect held. A relaxation stops, often at its first step in the second functional, once it is predicted to gain under 4 meV more in the first or 8 meV in the second, and that gain is counted. One that runs out of steps may have up to 50 meV left. The size correction (after Kumagai and Oba) uses a static permittivity of 22 to 33 by axis.", "The remaining notes are on the crystal's structure and ground state.", "In a wide-gap oxide of Ti, V, Nb, Ta, Mo or W, the gap in r²SCAN is typically 0 to 15% below the measured edge of absorption, by our tests."], "caution": "Some of these results are doubtful; see the notes after them.", "values": {"host_band_gap_eV": 4.64, "stable_charges": null, "transition_levels": [{"charges": "+5/+3", "above_valence_band_eV": null, "below_conduction_band_eV": null}, {"charges": "+3/+1", "above_valence_band_eV": null, "below_conduction_band_eV": null}], "formation_energy_with_fermi_level_at_valence_band_top_eV": {"+5": -13.53, "+4": -9.8, "+3": -6.13, "+2": null, "+1": 2.14}, "formation_energy_with_fermi_level_in_mid_gap_eV": -1.94, "growth_for_these_energies": {"favours_the_defect": "most", "chemical_potentials_from_elements_at_0_K_eV": {"Ta": -3.83}, "in_equilibrium_with": ["solid Ta₁₂O₂₉ (structure by analogy)"]}, "opposite_growth": {"chemical_potentials_from_elements_at_0_K_eV": {"Ta": -7.87}, "in_equilibrium_with": ["O₂ gas at 1000 K and 1 bar"], "adds_to_formation_energy_eV": 4.04}, "capture_of_a_carrier": {"charge_before": 3, "captures": "hole", "zero_phonon_line_eV": 3.67, "relaxation_energy_eV": 0.81, "mean_phonon_energy_meV": 56, "huang_rhys_factor": 14.4, "classical_barrier_to_nonradiative_capture_eV": 2.53, "emission_peak_if_radiative_eV": 2.86, "emission_width_at_300_K_eV": 0.56}}, "structure": {"cell": {"a": 12.646, "b": 6.989, "c": 7.149, "beta": 121.84}, "sites": [["Ta", "2a", 0, 0, 0], ["Ta", "2a", 0.0483, 0, 0.5536], ["Ta", "2a", 0.4796, 0, 0.4523], ["Ta", "2a", 0.5438, 0, 0.0457], ["Ta", "4b", 0.2739, 0.2641, 0.0405], ["O", "2a", 0.0739, 0, 0.3191], ["O", "2a", 0.3158, 0, 0.161], ["O", "2a", 0.5091, 0, 0.7393], ["O", "2a", 0.5946, 0, 0.3662], ["O", "2a", 0.7285, 0, 0.1449], ["O", "2a", 0.8262, 0, 0.9457], ["O", "2a", 0.9562, 0, 0.7042], ["O", "4b", 0.1249, 0.208, 0.0603], ["O", "4b", 0.165, 0.1949, 0.737], ["O", "4b", 0.4238, 0.2005, 0.9943], ["O", "4b", 0.4255, 0.269, 0.3751]], "relaxed_in": "r²SCAN", "starting_structure": "a calculated one from the Materials Project"}, "ground_state": {"method": "r²SCAN", "program": "our DFT code", "energy_above_hull_meV_per_atom": 56, "magnetic_order": "none"}, "notes_on_the_results": {"notes": ["Aligned by the mean electrostatic potential, HSE06's valence-band top lies 0.70 eV below r²SCAN's, and its conduction-band bottom 0.36 eV above r²SCAN's, whose gap is 3.57 eV with the supercell's settings. These values leave out spin–orbit coupling, which narrows the ground state's gap by 0.04 eV. Unless it is said below, a deep level stays put while those edges move, so its depth changes by that edge's shift.", "The formation energies and levels are from single points in our DFT code with r²SCAN, at the same k-point, on the structures that VASP relaxed: the perfect cell's and the defect's at charges of +5, +4, +3, +2 and +1. The elements' energies are our DFT code's too, as the chemical potentials are. The structures, the spins, the orbitals that decide which states count, the band masses and the relaxation that follows a capture are VASP's. So are r²SCAN's own gap and band edges above, and the energy by which the perfect crystal traps a carrier, which therefore compares only roughly with the energies here.", "A charge between +5 and +3 may be stable too. It isn't known whether the defect can turn negative.", "At a charge of +3, it has 6 O at 2.02 to 2.15 Å. At a charge of +1, it has 5 O at 1.99 to 2.23 Å. At a charge of +5, it has 6 O at 1.96 to 2.04 Å, and 2 O atoms have moved 0.7 to 0.8 Å towards it.", "From its element at 0 K, whatever else that would form, it costs 3.83 eV less.", "At a charge of +3 the defect can capture a hole from the valence-band top, which frees 3.67 eV. The atoms then move, by 3.2 amu^½ Å in mass-weighted distance, and give 0.81 eV to phonons, so the emission peaks at 2.86 eV. Of that relaxation, 0.32 eV is the correction for the cell's size, mostly for the ions' polarisation beyond it. The motion and its forces are only those within the cell. By the forces that set off that motion, the phonons' mean energy is 56 meV, and so the Huang–Rhys factor is 14. That makes the band 0.50 eV wide at half its height in the cold, and 0.56 eV at 300 K. The two states' parabolas cross 2.5 eV up, which is the classical barrier to capture without light. Any error in HSE06's gap passes into these energies. This capture is at the level (+4/+3), 3.67 eV above the valence-band top and 0.97 eV below the conduction-band bottom. That isn't among the levels above, since the state at a charge of +4 misses being stable by 0.03 eV where it comes nearest. In that state, with one unpaired electron and 59% of the atoms' spin on one Ta, it has 6 O at 2.03 to 2.10 Å. Stiff modes rule the phonons' mean energy, so the Huang–Rhys factor is a lower bound. This isn't the light of a transition within Ta's own d or f shells, which wasn't calculated. The hole is taken from its band's edge, though by this method it first traps itself in this crystal, by 0.72 eV, which would lower the zero-phonon line by as much. In our tests in GaN, this method's emission peaks were 0.15 to 0.9 eV too low.", "Where Ta has a partly filled d or f shell, its levels are less sure, since r²SCAN misplaces such a shell. At a charge of +5 the correction for the cell's size is 1.9 eV. It takes the charge as a point, and hasn't been tested here at so high a charge, so what rests on that state is less sure than usual.", "These further numbers aren't settled. With a calculated band mass of 2.4 free-electron masses, a hydrogen-like model would bind the electron at a charge of 0 by roughly 0.04 eV.", "No charge more negative than +1 was calculated. The defect may rearrange again to take more carriers, so which of those are stable isn't known.", "These numbers aren't settled, and are only for information. With the Fermi level at the valence-band top, the formation energy came out at 6.74 eV or less at a charge of 0. A bound isn't a run's energy, but that of the next charge with a weakly bound carrier added.", "O₂ is taken as no richer than at 1000 K and 1 bar, and all else is at 0 K. With the Fermi level near enough to the valence-band top its energy is below zero, so it would form until it had pushed the Fermi level back.", "The size correction reaches 1.9 eV, so the energy at a charge of +5 is less sure. Each charge's spin was chosen at a k-point that splits degenerate levels, and in PBEsol unless another came close there, so a higher one may be the true one. Only its likeliest places were calculated, so a lower one may have been missed. Only the nearest neighbours are listed, so longer bonds may be left out. In such a compound of Ta, HSE06's gap may be too wide as well as too narrow, and the levels' depths err with it. The edges' error also passes into the formation energies of charged states, and of those with a shallow or localised carrier.", "At some charges this defect may be lower with a carrier that traps itself beside it, since such a trap wasn't sought at every charge. So the values that this is likeliest to change aren't given, and the others are for the structures that were found.", "The remaining notes are on the crystal's structure and ground state.", "The crystal lies 56 meV per atom above another structure of this formula, one built by analogy with a form of Nb₂O₅, in space group C2/c.", "Another structure of this formula, one from the Materials Project in space group C2/m, lies 42 meV per atom below the crystal."]}, "run_times": {"this_property": ["Our DFT code, r²SCAN single point (21 atoms, 48 k-points): 16 s on 4 vCPUs (AMD EPYC).", "Our DFT code, HSE06 single point with band energies (21 atoms, 3×3×3 k-mesh, bands at 6 k-points): 1.9 min on 16 vCPUs (AMD EPYC).", "Our DFT code, r²SCAN single point with band energies (21 atoms, 75 k-points, bands at 4 k-points): 26 s on 4 vCPUs (AMD EPYC).", "Our DFT code, r²SCAN DFPT Γ-point phonons, permittivity and Born charges with their ground state (21 atoms, 48 k-points, further k-points of its own for the field's response): 69 s on 16 vCPUs (AMD EPYC).", "pydefect, finite-size charge corrections, 23 runs: 2 to 4 s each on 4 vCPUs, summing to 54 s.", "Our DFT code, r²SCAN single point, 6 runs (1 k-point): from 35 s (84 atoms) to 2.2 min (85 atoms, spin-polarised, charged cell) on 4 vCPUs (Intel Xeon), summing to 8.0 min.", "Its runs, timed or not, include those on the perfect crystal, and any on an element, but not those behind its hull of competing phases."]}}